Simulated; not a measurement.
{"formula": "Mg14CrVO16", "space_group": "Pmmm", "property": "altermagnetism and spin splitting", "method": {"name": "r²SCAN+U (U = 1 eV on Cr and 1 eV on V)", "program": "dft", "known_error": "Its classing of a given order agreed with a second analysis for all 137 antiferromagnets in our tests, so it is as sure as the calculated order and structure."}, "notes": ["In the calculated order, spins are opposed in all of the Cr–Cr pairs at 4.22 Å and in all of the V–V pairs at 4.22 Å. The real crystal's pattern can be another.", "The remaining notes are on the crystal's structure and ground state.", "In our tests on oxides, the gap in r²SCAN with a U missed measured ones by 0.5 eV on average, and was about as often too wide as too narrow.", "r²SCAN+U can choose the wrong magnetic order, or give one to a crystal that really has none."], "caution": "The crystal's structure or ground state is in some doubt; see the notes after the results.", "structure": {"cell": {"a": 4.22, "b": 8.384, "c": 8.556}, "sites": [["Mg", "1a", 0, 0, 0], ["Mg", "1c", 0, 0, 0.5], ["Mg", "2o", 0.5, 0.2502, 0], ["Mg", "2p", 0.5, 0.2493, 0.5], ["Mg", "2s", 0.5, 0, 0.2501], ["Mg", "2t", 0.5, 0.5, 0.252], ["Mg", "4u", 0, 0.2507, 0.2517], ["Cr", "1e", 0, 0.5, 0], ["V", "1g", 0, 0.5, 0.5], ["O", "1b", 0.5, 0, 0], ["O", "1d", 0.5, 0, 0.5], ["O", "1f", 0.5, 0.5, 0], ["O", "1h", 0.5, 0.5, 0.5], ["O", "2m", 0, 0.2508, 0], ["O", "2n", 0, 0.2432, 0.5], ["O", "2q", 0, 0, 0.248], ["O", "2r", 0, 0.5, 0.2574], ["O", "4v", 0.5, 0.2503, 0.2496]], "relaxed_in": "r²SCAN+U (U = 1 eV on Cr and 1 eV on V)", "starting_structure": "a calculated one from the Materials Project"}, "values": {"is_altermagnet": false, "largest_spin_moment_within_a_sphere_μB": 3.14}, "ground_state": {"method": "r²SCAN+U", "program": "dft", "energy_above_hull_meV_per_atom": 46, "magnetic_order": "antiferromagnetic"}, "notes_on_the_results": {"notes": ["It isn't an altermagnet, since a translation takes one spin's atoms to the other's, which makes the two spins' bands the same at every k-point. None of the orders that were searched is one.", "The remaining notes are on the crystal's structure and ground state.", "The lowest calculated mixture of competing phases rests on the fitted energy of Cr, with which that metal's compounds are usually off by 0.1 eV for each of its atoms, and seldom by over 0.3. Alloys and other metal-rich compounds of Cr are left out in r²SCAN+U, and one of them might lower the mixture."]}}